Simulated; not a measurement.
{"formula": "NaTl2Rh3O8", "space_group": "R3m", "property": "relaxed structure and formation energy", "method": {"name": "r²SCAN", "program": "our DFT code", "known_error": "On oxides and halides in our tests, it missed measured formation enthalpies by 0.07 eV per atom and volumes by 1% on average. Its competing phases and elements may have used any of our builds. Put on one zero, their energies agreed within 0.13 meV per atom in nine of ten, but about one magnetic run in fifty ended in another state."}, "notes": ["A learned potential took the relaxation's first steps, and DFT finished it. No distortion of lower symmetry was looked for, except any that an order of spins or orbitals brings, so the crystal may be unstable against one.", "The values with spin–orbit coupling rest on a further run, with no atom moved. All the others leave it out. In our tests on six compounds, our DFT code and VASP differed by 0.01 eV per atom on average in the coupling's effect on the formation energy.", "The hull is built from a list of measured and predicted phases of these elements, in the same method. Most of those were relaxed by a learned potential and then loosely by DFT, which in a few left the potential's cell as it was.", "In our tests the cohesive energies of 22 transition metals missed by 0.4 eV per atom on average, and a compound carries its elements' errors in proportion.", "Without spin–orbit coupling, which lowers free atoms of Tl, Pb, Bi and Po, the cohesive energy is too high.", "A label such as Tl1 counts that element's sites, in the structure's order.", "The formation energy is relative to bcc Na, hcp Tl, fcc Rh and O₂ molecules.", "Our list of phases has no other structure of this formula, so none was compared."], "caution": "Some of these results are doubtful; see the notes after them.", "values": {"formation_energy_eV_per_atom": -0.99, "energy_above_hull_meV_per_atom": 44, "cohesive_energy_eV_per_atom": 4.15, "band_gap_eV": 0.0, "states_at_fermi_level_per_eV_per_atom": 0.09, "unenhanced_sommerfeld_coefficient_mJ_per_K2_per_mol_of_atoms": 0.21, "density_g_per_cm3": 7.8, "volume_Å3_per_atom": 13.21, "magnetic_order": "none", "formation_energy_with_spin_orbit_eV_per_atom": -0.98, "band_gap_with_spin_orbit_eV": 0.0, "states_at_fermi_level_with_spin_orbit_per_eV_per_atom": 0.06, "dimensions_of_bonding": 3, "is_polar": true, "nearest_neighbours_Å": {"Rh–O": 2.0, "Na–O": 2.22, "Tl–O": 2.24}, "neighbours": {"Na": "4 O (3 at 2.22 and 1 at 2.40 Å) [NaO₄ tetrahedron, angles 101 to 117°]", "Tl1": "4 O (3 at 2.24 and 1 at 2.43 Å) [TlO₄ tetrahedron, angles 103 to 116°]", "Tl2": "6 O (3 at 2.30 and 3 at 2.31 Å)", "Rh": "6 O (2 at 2.00, 3 at 2.05 and 1 at 2.08 Å) [RhO₆ octahedron, angles 79 to 100°]", "O1": "3 Rh at 2.08 Å and 1 Tl at 2.43 Å", "O2": "3 Rh at 2.05 Å and 1 Na at 2.40 Å", "O3": "2 Rh at 2.00 Å (99° apart), 1 Na at 2.22 Å and 1 Tl at 2.30 Å", "O4": "2 Rh at 2.05 Å and 2 Tl at 2.24 and 2.31 Å"}, "shortest_distances_of_other_pairs_Å": {"Rh–Rh": 3.06, "Tl–Rh": 3.23, "Na–Tl": 3.65, "Tl–Tl": 3.67, "Na–Rh": 3.74}, "lowest_mixture_of_other_formulas": [{"formula": "NaRh2O4", "space_group": "Pnma", "share_of_atoms": 0.5, "formation_energy_eV_per_atom": -1.208, "structure_is_from": "the Materials Project"}, {"formula": "Tl3RhO6", "space_group": "R-3", "share_of_atoms": 0.242, "formation_energy_eV_per_atom": -0.858, "structure_is_from": "Alexandria"}, {"formula": "Tl3Rh16O32", "space_group": "P-1", "share_of_atoms": 0.15, "formation_energy_eV_per_atom": -0.96, "structure_is_by_analogy": true}, {"formula": "Tl4O3", "space_group": "P2_1/m", "share_of_atoms": 0.107, "formation_energy_eV_per_atom": -0.727, "structure_is_from": "the Materials Project"}], "energy_above_that_mixture_meV_per_atom": 44}, "structure": {"cell": {"a": 6.234, "c": 16.488}, "sites": [["Na", "3a", 0, 0, 0], ["Tl", "3a", 0, 0, 0.2517], ["Tl", "3a", 0, 0, 0.6282], ["Rh", "9b", 0.1697, 0.8303, 0.4587], ["O", "3a", 0, 0, 0.3989], ["O", "3a", 0, 0, 0.8547], ["O", "9b", 0.1495, 0.8505, 0.7272], ["O", "9b", 0.1866, 0.8134, 0.1927]], "relaxed_in": "r²SCAN", "before_relaxation": {"source": "a calculated one from the Alexandria database", "space_group": "R3m", "cell": {"a": 6.326, "c": 16.944}, "sites": [["Na", "3a", 0, 0, 0], ["Tl", "3a", 0, 0, 0.2499], ["Tl", "3a", 0, 0, 0.626], ["Rh", "9b", 0.1695, 0.8305, 0.4571], ["O", "3a", 0, 0, 0.3999], ["O", "3a", 0, 0, 0.8525], ["O", "9b", 0.1492, 0.8508, 0.7268], ["O", "9b", 0.1877, 0.8123, 0.1886]]}}, "notes_on_the_results": {"notes": ["The states at the Fermi level are averaged over about 0.1 eV. Its bands overlap so little that this average may be what gives it most of them, so they and the Sommerfeld coefficient are only rough.", "Through its 4 O, Na shares corners with 3 Tl and 9 Rh. Through its 4 O, Tl1 shares corners with 3 Tl (Tl–O–Tl 107°) and 9 Rh. Through its 6 O, Tl2 shares edges with 6 Rh, and corners with 3 Na and 3 Tl (Tl–O–Tl 107°). Through its 6 O, Rh shares edges with 2 Tl and 4 Rh, and corners with 3 Na and 3 Tl.", "No lower state came from starting with parallel or opposed spins.", "Any gap is under 0.05 eV, as the valence and conduction bands touch or nearly do.", "With spin–orbit coupling any gap is at most 0.04 eV.", "Its bands, in r²SCAN, touch or overlap only slightly, and that functional can close a real gap."]}, "run_times": {"relaxation_and_ground_state": ["The learned potential PET-MAD, first guess at the structure, which DFT may not use (14 atoms): 10 s on 4 vCPUs (AMD EPYC).", "Our DFT code, r²SCAN single point, 8 runs: from 13 s (14 atoms, 4×4×4 k-mesh, spin-polarised) to 34 s (14 atoms, 448 k-points) on 4 vCPUs (Intel Xeon), summing to 3.1 min.", "Our DFT code, r²SCAN single point, 3 runs (28 atoms, 64 k-points, spin-polarised, light settings): 13 to 22 s each on 16 vCPUs (Intel Xeon), summing to 56 s.", "Our DFT code, r²SCAN relaxation (14 atoms, 6×6×6 k-mesh, 6 steps): 14 s on 16 vCPUs (Intel Xeon).", "Our DFT code, r²SCAN single point with band energies, 2 runs (14 atoms, 320 k-points): 15 s (bands at 162 k-points) and 32 s (bands at 506 k-points) on 16 vCPUs (Intel Xeon).", "Our DFT code, r²SCAN single point with band energies, 2 runs (14 atoms, 320 k-points): 20 s (bands at 17 k-points) and 37 s (bands at 11 k-points) on 4 vCPUs (Intel Xeon).", "Our DFT code, r²SCAN single point with density of states (14 atoms, 100 k-points, 800-point k-mesh for the density of states): 12 s on 16 vCPUs (Intel Xeon).", "Our DFT code, r²SCAN+SOC single point with density of states (14 atoms, 100 k-points, 800-point k-mesh for the density of states): 2.1 min on 16 vCPUs (Intel Xeon).", "Our DFT code, r²SCAN+SOC single point with band energies, 2 runs (14 atoms, 100 k-points): 31 s (with a search for the band edges over many further k-points) and 37 s (bands at 9 k-points) on 16 vCPUs (Intel Xeon).", "Together these used 1.7 vCPU-hours."]}}